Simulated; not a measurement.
{"formula": "La(OH)Br2", "space_group": "P2_1/m", "property": "band gap", "method": {"name": "HSE06, without phonons or spin–orbit coupling, but for the values that name the coupling", "program": "dft", "known_error": "In our tests on crystals other than halides to which it gave 4 to 6 eV, HSE06 missed 14 measured band gaps by 0.4 eV on average, nearly always too narrow, and 28 edges of absorption by as much, either way."}, "notes": ["HSE06's band edges were sought on its k-mesh, at points where the ground state's bands lie at or near their edges, and where its own levels pointed to a narrower gap. So a place that symmetry doesn't fix is usually taken from those bands, and is only rough.", "The change that spin–orbit coupling makes to the gap is from HSE06 made self-consistent with it.", "Coordinates of k are in the reciprocal axes of the conventional cell."], "caution": "The crystal's structure or ground state is in some doubt; see the notes after the results.", "values": {"band_gap_eV": 4.82, "gap_type": "indirect", "valence_top_at": "Γ", "conduction_bottom_at": "zone-boundary point k = (0.5, 0, 0)", "least_direct_gap_eV": 5.27, "least_direct_gap_at": "near k = (0.33, 0, 0)", "band_gap_with_spin_orbit_eV": 4.68, "least_direct_gap_with_spin_orbit_eV": 5.18}, "structure": {"cell": {"a": 6.059, "b": 4.074, "c": 9.103, "beta": 113.26}, "sites": [["La", "2e", -0.0881, 0.25, 0.2292], ["O", "2e", 0.8867, 0.25, 0.7246], ["H", "2e", 0.712, 0.25, 0.6788], ["Br", "2e", 0.2928, 0.25, 0.5896], ["Br", "2e", 0.308, 0.25, 0.064]], "relaxed_in": "r²SCAN+rVV10", "starting_structure": "a calculated one from the Alexandria database"}, "ground_state": {"method": "r²SCAN+rVV10", "program": "dft", "energy_above_hull_meV_per_atom": 31, "band_gap_eV": 3.89, "magnetic_order": "none"}, "notes_on_the_results": {"notes": ["The remaining notes are on the crystal's structure and ground state.", "The crystal's relaxation moved far from the starting structure.", "The crystal's strongest bonds, judged by their lengths, formed layers before its relaxation, and now form a three-dimensional network."]}, "run_times": {"this_property": ["HSE06 single point with band energies (10 atoms, 30 k-points, bands at 7 k-points): 11 s on 16 vCPUs (AMD EPYC).", "r²SCAN+SOC single point with band energies (10 atoms, 36 k-points, with a search for the band edges over many further k-points): 10 s on 16 vCPUs (AMD EPYC).", "HSE06+SOC single point with band energies (10 atoms, 30 k-points, bands at 1 k-point): 40 s on 16 vCPUs (AMD EPYC).", "r²SCAN single point, 2 runs (10 atoms): 5 s (50 k-points) and 11 s (200 k-points) on 4 vCPUs (AMD EPYC).", "r²SCAN single point with band energies (10 atoms, 50 k-points, bands at 112 k-points): 7 s on 16 vCPUs (AMD EPYC).", "r²SCAN single point with band energies (10 atoms, 50 k-points, bands at 10 k-points): 15 s on 4 vCPUs (Intel Xeon).", "Together these used 20 vCPU-minutes."]}}